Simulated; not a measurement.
{"material": "amorphous Zr₅₇Ta₄₃ oxide", "nominal_atomic_percent": {"O": 68.9, "Ta": 13.37, "Zr": 17.73}, "how_its_cells_were_made": "The learned potential PET-MAD-S 1.6 cooled 6 melts of about 102 atoms (starting temperature 3700 to 4500 K) at 81 to 99 K/ps, with its pressure corrected to DFT's, to 45% of their starting temperature, and then to 300 K in a few ps. VASP, in r²SCAN+rVV10 without spin, then relaxed each glass's atoms and volume at 0 K. Springs kept the hot anions from pairing. So fast a quench leaves more disorder than a real glass has, and the composition may really crystallise or unmix.", "cell": "Number 6 of 6. One cell's values scatter about the glass's.", "atoms_in_the_cell": {"O": 71, "Ta": 14, "Zr": 18}, "structure": {"method": "A learned potential's quench, last relaxed in r²SCAN+rVV10 by our DFT code.", "cubic_cell_side_angstrom": 10.803, "positions_angstrom": {"O": [[0.45, 4.37, 7.21], [5.23, 7.5, 6.94], [8.77, 0.73, 6.62], [9.82, 8.9, 7.81], [6.91, 0.35, 4.92], [10.57, 5.3, 0.16], [9.81, 3.57, 2.48], [6.14, 6.39, 4.63], [6.44, 8.32, 2.13], [9.88, 6.16, 8.16], [4.96, 1.8, 5.69], [4.53, 9.76, 1.21], [1.53, 5.85, 9.08], [6.08, 3.9, 5.36], [8.64, 0.51, 9.53], [9.54, 6.2, 4.16], [5.85, 0.78, 10.0], [9.0, 0.79, 2.65], [8.52, 2.26, 0.66], [8.39, 2.38, 4.46], [5.0, 4.92, 7.6], [8.87, 9.05, 4.14], [1.33, 9.85, 7.83], [8.49, 7.16, 1.96], [0.2, 1.78, 7.34], [0.35, 7.29, 2.32], [0.32, 1.51, 4.35], [2.07, 10.53, 0.62], [6.13, 3.56, 10.61], [3.6, 5.22, 1.46], [3.81, 1.62, 0.69], [7.09, 9.01, 8.05], [8.22, 6.97, 6.26], [5.91, 6.0, 0.71], [3.71, 5.37, 5.34], [8.61, 7.72, 10.06], [4.47, 7.01, 9.54], [1.08, 3.29, 9.82], [5.73, 8.88, 4.66], [6.72, 2.65, 7.88], [7.48, 10.51, 0.93], [3.61, 4.46, 9.62], [4.86, 10.4, 7.12], [4.18, 7.31, 3.05], [0.08, 4.01, 4.9], [9.0, 3.52, 9.19], [7.08, 6.15, 8.49], [3.96, 0.34, 3.69], [0.34, 1.45, 1.56], [0.11, 7.12, 6.12], [3.66, 9.43, 9.02], [6.17, 8.54, 10.39], [2.32, 0.98, 6.17], [2.0, 7.31, 4.47], [1.06, 4.9, 2.6], [2.71, 1.25, 9.05], [2.0, 3.08, 1.33], [1.2, 9.52, 3.04], [0.64, 8.25, 9.92], [0.15, 9.96, 5.32], [2.79, 3.42, 6.67], [2.56, 7.46, 0.92], [4.51, 3.56, 3.26], [6.27, 1.96, 2.11], [2.31, 2.82, 4.24], [7.4, 4.38, 2.45], [8.36, 4.41, 6.37], [0.15, 0.67, 10.04], [9.74, 9.48, 0.96], [2.65, 7.13, 7.11], [3.25, 9.46, 5.45]], "Ta": [[8.39, 7.68, 8.15], [9.9, 5.43, 5.99], [10.5, 4.51, 9.17], [4.17, 3.51, 5.04], [5.24, 8.53, 8.55], [5.07, 10.6, 5.14], [1.09, 2.73, 6.04], [2.97, 10.78, 7.76], [9.5, 0.58, 0.63], [1.91, 1.48, 0.06], [0.81, 2.96, 2.88], [5.34, 0.58, 0.94], [8.06, 2.57, 2.61], [7.81, 8.62, 0.73]], "Zr": [[5.61, 5.26, 9.55], [4.03, 7.51, 5.18], [7.35, 7.71, 3.83], [5.51, 4.21, 1.67], [2.36, 6.48, 2.73], [1.0, 8.86, 0.9], [4.7, 7.71, 1.01], [2.03, 10.78, 4.32], [6.59, 5.59, 6.42], [2.15, 4.86, 0.07], [2.99, 5.23, 7.67], [9.83, 5.67, 2.1], [10.12, 0.13, 8.09], [7.34, 2.14, 9.61], [9.25, 0.23, 4.68], [0.05, 8.16, 4.33], [0.91, 7.73, 8.05], [7.05, 2.18, 6.02]]}}, "density": {"method": "The volume that VASP's r²SCAN+rVV10 gave after the learned potential's quench.", "known_error": "It was 4% from the measured density (root mean square) in 45 oxide glasses and dense films.", "g_per_cm3": 7.0}, "thermal_conductivity": {"method": "Calculated by the harmonic theory of Allen and Feldman, in r²SCAN+rVV10 without spin, by our plane-wave PAW DFT code. That relaxed the cell's atoms again at its volume, to 0.003 eV/Å, and found its force constants by perturbation theory, at 500 eV and Γ. They were interpolated to 4×4×4 wavevectors, with the long-ranged forces of the Born charges. A mode's diffusivity sums its couplings to the others by the heat flux, and we gave that sum's delta function a Gaussian's standard deviation of 1.1 meV, which is four spacings of the lower half of the modes. The modes have Bose–Einstein statistics, and the structure is frozen at every temperature. Anharmonicity, the long free paths of sound waves, any electrons' heat and a film's interfaces are left out.", "known_error": "It usually reads low, and it failed its check on films. For about 55 bulk oxide glasses at room temperature, it gave a median 0.8 of the measured value, and 0.65 to 1.1 for eight in ten. About a quarter of those were measured as diffusivities, which we multiplied by our own heat capacities. For 19 oxide and nitride films the median was 0.8 too, but that range was 0.5 to 1.6, and it predicted the changes between one laboratory's films no better than assuming none. In–Zn and In–Ga–Zn oxides read 0.45 to 0.75, and no oxide of Hf or Zr could be checked. Other temperatures are nearly unchecked, and the cold values can be much lower still, as Si₃N₄'s was at 100 K.", "at_300_k_w_per_m_k": 0.916, "along_x_y_and_z_at_300_k_w_per_m_k": [0.946, 0.884, 0.916], "by_temperature_w_per_m_k": {"100 K": 0.442, "150 K": 0.623, "200 K": 0.755, "250 K": 0.849, "300 K": 0.916, "400 K": 0.999, "500 K": 1.05, "600 K": 1.07}}, "dielectric_response": {"method": "Perturbation theory in r²SCAN+rVV10 by our DFT code, on a shifted 2×2×2 mesh, with the ions' part from the harmonic modes at Γ. One soft mode can dominate that part in a cell.", "known_error": "These weren't themselves checked against measurements. In 356 oxide cells both constants were a median 2% above those of a method in VASP, whose static constant erred by about 25% against measured oxides. That one was 1.6 to 1.8 times too high for five of nine films with much La or Zr, and only 0.4 to 0.6 of the four highest measured constants, those of Nb₂O₅, SrTa₂O₆, LaLuO₃ and a bismuth borate.", "electronic_dielectric_constant": 4.81, "static_dielectric_constant": 23.5, "mean_born_charges_e": {"O": -2.57, "Ta": 6.12, "Zr": 5.37}}, "run_times": ["r²SCAN+rVV10 relaxation, perturbation theory with a field and Allen–Feldman sums in our DFT code (103 atoms): 671 s on 16 vCPUs (AMD EPYC)."]}